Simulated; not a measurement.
{"formula": "TiFeCo4", "space_group": "F-43m", "property": "magnetic ground state among collinear orders", "method": {"name": "r²SCAN", "program": "dft", "known_error": "On metals of V to Ni other than oxides and halides in our tests, it told rightly whether a magnet has a net moment or is an antiferromagnet in 82 of 96, made strong magnets' net moments 14% too large on average, and gave moments to 13 of 22 that have no magnetic order. Its competing phases and elements may have used any of our builds. Put on one zero, their energies agreed within 0.13 meV per atom in nine of ten, but about one magnetic run in fifty ended in another state."}, "notes": ["The moments are spins alone, and a site's is that within a sphere whose radius is about 0.4 of its atom's shortest bond.", "Moments that are too large can reverse the polarisation's sign, as they do in iron.", "r²SCAN puts the magnetic metals Cr, Fe and Co too low in energy beside many of their compounds, so one that has been made can seem unstable, most of all where that element is among its competing phases.", "In our tests r²SCAN made most magnetic metals' net moments too large, a few by over half. A weak moment can be several times too large, and even a large one may not be real."], "caution": "Some of these results are doubtful; see the notes after them.", "structure": {"cell": {"a": 6.601}, "sites": [["Ti", "4a", 0, 0, 0], ["Fe", "4c", 0.25, 0.25, 0.25], ["Co", "16e", 0.6247, 0.6247, 0.6247]], "relaxed_in": "r²SCAN", "starting_structure": "a calculated one from the Alexandria database"}, "values": {"magnetic_order": "ferrimagnetic", "kind_of_order_is_decided_in_this_method": true, "net_moment_μB_per_formula_unit": 8.54, "magnetisation_T": 1.38, "site_moments_μB": {"Ti": -0.78, "Fe": 3.12, "Co": 1.77}, "spin_polarisation_at_fermi_level_percent": -35, "list_of_orders": [{"order": "parallel spins on Fe and Co with Ti opposed", "energy_meV_per_magnetic_atom": 0}, {"order": "spins opposed in 1/4 of the Co–Co pairs at 2.33 Å and 1/4 of the Co–Fe pairs at 2.74 Å", "energy_meV_per_magnetic_atom": 166}, {"order": "spins opposed in 1/3 of the Co–Co pairs at 2.33 Å and 1/3 of the Co–Fe pairs at 2.74 Å", "energy_meV_per_magnetic_atom": 195}, {"order": "Co opposed to Fe (spins opposed in none of the Co–Co pairs at 2.33 Å and all of the Co–Fe pairs at 2.74 Å)", "energy_meV_per_magnetic_atom": 282}]}, "ground_state": {"method": "r²SCAN", "program": "dft", "energy_above_hull_meV_per_atom": 75}, "notes_on_the_results": {"notes": ["By their coarse meshes of k-points, the list's energies can be several meV off.", "The polarisation is averaged over about 0.1 eV, and is negative since it favours the minority spin.", "This is the lowest state found from 12 collinear starts. The list's distances and energies, per Fe or Co atom, are from rougher runs with fewer k-points, on the structure relaxed from parallel spins. With the two compared states relaxed and with the full k-points, the best other state whose large spins aren't parallel lies 125 meV per Fe or Co atom higher. The list leaves out further states, from +209 up."]}}